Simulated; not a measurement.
{"formula": "SrRuF6", "space_group": "P-1", "property": "lattice thermal conductivity", "of": {"temperature_K": 600}, "method": {"name": "the phonons' Boltzmann equation with three-phonon, four-phonon and isotope scattering but none by spins, and wave-like tunnelling between branches, on forces from r²SCAN", "program": "The DFT code, phono3py 4.13 and FourPhonon 1.3, with our own scripts for the force constants", "known_error": "In our tests near 300 K, some in PBEsol, crystals that were too anharmonic for this method or had imaginary modes came out at 0.3 to 4 times the measured value."}, "notes": ["The crystal is taken as perfectly ordered, and any mixing of its elements on one kind of site, as in a solid solution, would usually lower the conductivity, and greatly if their masses differ widely.", "The forces are those of the ferromagnetic state that was calculated, at 0 K. Heat that the spins carry is left out, and so is their scattering of phonons. That scattering would lower the lattice's part, above all where the spins are disordered. In our test at 300 K, MnF₂, MnO and MnTe, and NiO and Fe₂O₃ with a U, came out at 0.7 to 1.4 times their measured conductivities, but Cr₂O₃ at 3.4 times.", "An element's sites are numbered in the order in which the structure lists them.", "Wavevectors q are in the reciprocal axes of the conventional cell.", "The remaining notes are on the crystal's structure and ground state.", "r²SCAN can choose the wrong magnetic order, or give one to a crystal that really has none."], "caution": "Some of these results are doubtful; see the notes after them.", "structure": {"cell": {"a": 4.637, "b": 4.672, "c": 4.894, "alpha": 97.51, "beta": 97.85, "gamma": 98.33}, "sites": [["Sr", "1a", 0, 0, 0], ["Ru", "1h", 0.5, 0.5, 0.5], ["F", "2i", 0.1634, 0.2628, 0.573], ["F", "2i", 0.2541, 0.5612, 0.1649], ["F", "2i", 0.4369, 0.8401, 0.7456]], "relaxed_in": "r²SCAN", "starting_structure": "a calculated one from the Open Quantum Materials Database"}, "values": {"conductivity_W_per_m_K": null}, "ground_state": {"method": "r²SCAN", "program": "dft", "energy_above_hull_meV_per_atom": 0, "magnetic_order": "ferromagnetic", "kind_of_order_is_decided_in_this_method": false}, "notes_on_the_results": {"notes": ["The conductivity isn't settled, since at 600 K the calculated widths of its phonons are on average 18.1% of their frequencies, counting none as over 100%, and we trust this perturbation theory only up to 8%. Without four-phonon scattering, whose calculated rates are unsure once they are so high, the mean width would be 11.2%. The fitted force constants give no imaginary phonon.", "The solution itself came to 0.98 W/(m K), as a mean over directions. That and the figures below may be far off, and count as no values. In our tests, crystals that were too anharmonic mostly came out at 0.4 to 0.9 times their measured conductivities, but CuI at 4 times. The force constants were fitted to the forces in 178 randomly displaced supercells, with Born charges found by perturbation theory with PBEsol+U, on the crystal as relaxed in that, with a U of 3.5 eV on Ru.", "By direction, the solution came to 1.01 W/(m K) along a, 0.97 along b and 0.90 along c, and its principal values are 0.84, 0.94 and 1.17. The lowest lies 32° from c.", "The heat capacity is 3.07 MJ/(m³ K). In displacements as large as classical thermal motion's, the cubic forces are 26% of the harmonic ones. The strongest bonds set that figure, which says little of a loosely held atom. Over all the modes, most of which carry little heat, the phonons' widths are on average 18.1% of their frequencies, and would be 11.2% without four-phonon scattering. Four-phonon collisions make 32% of the scattering of those that carry the heat.", "Half of the heat is carried by phonons below 83 cm⁻¹, and nine tenths below 561, in a spectrum that reaches 673 and whose widest gap runs from 342 to 442. Half is carried by free paths of over 0.59 nm, in modes that hold 4.9% of the heat capacity. Half is carried by phonons that are faster than 2.1 km/s, and half by those that live longer than 0.31 ps. These medians follow whichever modes still carry the heat, so more scattering can raise them.", "By frequency, in steps of 100 cm⁻¹ from zero, the shares of the heat are 57, 12, 10, 1, 6, 9 and 5%. By branch, counted from the lowest at each wavevector, the first 6 carry 14, 17, 21, 4, 4 and 2%, and the other 18 together 37%.", "These are the 8 modes with the largest shares of the heat on this mesh of 1,331 wavevectors, each with its number of equivalent wavevectors, its frequency, speed and lifetime, and their joint share: branch 3 at q = (0, 0, 1/11), ×2, 25 cm⁻¹, 4.3 km/s, 5.2 ps, 2.2%; branch 3 at q = (0, 1/11, 0), ×2, 29 cm⁻¹, 4.6 km/s, 3.2 ps, 1.6%; branch 3 at q = (1/11, 0, 0), ×2, 29 cm⁻¹, 4.4 km/s, 3.0 ps, 1.4%; branch 2 at q = (0, 1/11, 0), ×2, 19 cm⁻¹, 2.9 km/s, 4.5 ps, 0.9%; branch 3 at q = (1/11, 0, −1/11), ×2, 36 cm⁻¹, 4.2 km/s, 1.9 ps, 0.7%; branch 3 at q = (0, 1/11, 1/11), ×2, 47 cm⁻¹, 4.8 km/s, 1.6 ps, 0.7%; branch 2 at q = (1/11, 0, 0), ×2, 20 cm⁻¹, 3.0 km/s, 2.8 ps, 0.6%; branch 3 at q = (1/11, 1/11, 0), ×2, 48 cm⁻¹, 4.9 km/s, 1.3 ps, 0.6%. The modes nearest Γ also stand for the longer waves that the mesh misses, so their shares, and those of the lowest frequencies, depend on the mesh. The four-phonon rates are sampled at random, so the lifetime and share of a mode that is scattered mostly that way can be far off.", "It would be 26% higher without four-phonon scattering, the same with one isotope of each element, and the same by relaxation times, which treat every collision as resisting the flow. Tunnelling between modes gives 52% of it, or 0.51 W/(m K), which is left out of the shares of the heat above. Our own correction for the longest sound waves, which phono3py's mesh samples poorly, gives 4% of the conductivity. In grains of 100 nm, whose walls scatter every phonon, it is 0.97 W/(m K), or 99% as much. That includes 0.51 W/(m K) of tunnelling, which was calculated again with the walls' scattering added to the modes' widths. Of the heat in those grains, tunnelling aside, half is carried below 85 cm⁻¹ and nine tenths below 562, and the lowest three branches carry 51%. With tunnelling, the conductivity within such a grain is 1.00 W/(m K) along a, 0.96 along b and 0.89 along c. Tunnelling isn't calculated again for the mean values without four-phonon scattering and with one isotope of each element, but is held at 0.51 W/(m K).", "By the fitted force constants, the lowest optical mode at Γ is 93 cm⁻¹, moving the atoms mostly along c, with 71% of its kinetic energy on Sr, 17% on F and 12% on Ru; and the lowest mode of the waves that double the cell, at q = (1/2, 0, 1/2), is 45 cm⁻¹, with 100% of its kinetic energy on F (58% on F1 and 22% on F3). A mode can be low because its atoms are heavy, so these shares needn't show which atom is held most loosely.", "At 600 K its phonons are strongly damped. Heat then also shifts their frequencies, which is left out, and can change the value by a third or more.", "A separate calculation of its harmonic spectrum, by frozen waves, found no imaginary mode at its own wavevectors.", "The remaining notes are on the crystal's structure and ground state.", "The crystal's relaxation began in space group R-3 with 8 atoms in the primitive cell, and didn't keep that symmetry.", "The magnetic order is undecided, since the lowest states are too close to rank with confidence.", "Without a U, the gap in r²SCAN of a compound with moments on an open d shell can be several times too narrow.", "The ground state leaves out spin–orbit coupling, which is strong on Ru, and can change or remove the moments, and with them the order and any gap."]}, "run_times": {"this_property": ["Drawing of randomly displaced supercells: 1 s on 4 vCPUs (Intel Xeon).", "r²SCAN single point, 164 runs (spin-polarised): from 13 s (24 atoms, 24 k-points) to 2.5 min (40 atoms, 36 k-points) on 16 vCPUs (Intel Xeon), summing to 1.8 h.", "r²SCAN single point, 18 runs (24 atoms, 18 k-points, spin-polarised): 31 to 90 s each on 4 vCPUs (Intel Xeon), summing to 17 min.", "PBEsol+U single point, 4 runs (8 atoms, spin-polarised): from 6 s (54 k-points, light settings) to 10 s (96 k-points) on 4 vCPUs (Intel Xeon), summing to 35 s.", "PBEsol+U search for the lowest filling of the orbitals, 2 runs (8 atoms, 36 k-points, spin-polarised, light settings): 10 to 33 s each on 4 vCPUs (Intel Xeon).", "PBEsol+U relaxation, 2 runs (8 atoms, spin-polarised): 11 s (96 k-points, 9 steps) and 38 s (420 k-points, 2 steps) on 16 vCPUs (Intel Xeon).", "PBEsol+U single point with band energies, 3 runs (8 atoms, 420 k-points, spin-polarised): from 14 s (bands at 59 k-points) to 34 s (bands at 331 k-points) on 16 vCPUs (Intel Xeon), summing to 62 s.", "PBEsol+U DFPT permittivity and Born charges with their ground state (8 atoms, 168 k-points, further k-points of its own for the field's response, spin-polarised): 2.1 min on 16 vCPUs (Intel Xeon).", "phono3py and FourPhonon, phonon Boltzmann transport with three-phonon scattering and randomly sampled four-phonon processes, after a fit of force constants to given forces (8 atoms, 1,331 three-phonon q-points): 11 min on 16 vCPUs (AMD EPYC).", "Together these used 34 vCPU-hours."]}}